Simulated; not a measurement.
{"formula": "HfZrTiNi3PdAs4", "space_group": "Pm", "property": "band gap", "method": {"name": "HSE06, without phonons or spin–orbit coupling, but for the values that name the coupling", "program": "dft", "known_error": "In our tests HSE06 closed several narrow gaps, of up to 0.3 eV, and an optical one of 0.75 eV. A zero can also be false where the real crystal has a lower symmetry."}, "structure": {"cell": {"a": 6.455, "b": 3.792, "c": 7.263, "beta": 90.07}, "sites": [["Hf", "1a", 0, 0, 0], ["Zr", "1b", 0.4543, 0.5, 0.5042], ["Ti", "1a", 0.5169, 0, 0.1213], ["Ni", "1a", 0.6043, 0, 0.7589], ["Ni", "1b", 0.3581, 0.5, 0.8738], ["Ni", "1b", 0.8215, 0.5, 0.2497], ["Pd", "1a", 0.1206, 0, 0.3801], ["As", "1a", 0.2269, 0, 0.7079], ["As", "1a", 0.7373, 0, 0.4347], ["As", "1b", 0.2353, 0.5, 0.176], ["As", "1b", 0.7237, 0.5, 0.9216]], "relaxed_in": "r²SCAN", "starting_structure": "a calculated one from the Open Quantum Materials Database"}, "values": {"band_gap_eV": 0.0, "band_gap_with_spin_orbit_eV": 0.0}, "ground_state": {"method": "r²SCAN", "program": "dft", "energy_above_hull_meV_per_atom": 36, "band_gap_eV": 0.0, "band_gap_with_spin_orbit_eV": 0.0, "magnetic_order": "none"}, "notes_on_the_results": {"notes": ["The valence and conduction bands overlap, by at least 0.42 eV.", "When HSE06 is made self-consistent with spin–orbit coupling, any gap is still under 0.05 eV."]}, "run_times": {"this_property": ["HSE06 single point with band energies (11 atoms, 105 k-points, bands at 14 k-points): 28 s on 16 vCPUs (AMD EPYC).", "HSE06+SOC single point with band energies (11 atoms, 105 k-points, bands at 3 k-points): 6.3 min on 32 vCPUs (Intel Xeon).", "Together these used 3.5 vCPU-hours."]}}